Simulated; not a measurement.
{"step": "Al(N(CH3)2)(EtCp)* → Al(N(CH3)2)* + (EtCp)*", "abbreviations": {"EtCp": "ethylcyclopentadienyl, C7H9"}, "face": "RuAl(110)", "about": "Part of a network of reactions for the thermal atomic layer deposition of RuAl on itself. The slab was cut from the crystal at rev-vdW-DF2's lattice (a = 2.993 Å), and is 6.3 Å thick, with its lowest 50% of atoms held and Al and Ru outermost. In rev-vdW-DF2 its surface energy is 42% above that of the lowest face that was tried, (100), at chemical potentials midway between those of the film's equilibria with its two neighbouring solids. In rev-vdW-DF2's tests of this slab with Cl, CO and an adatom, a finer k-mesh than the energies' moved an energy of adsorption by up to 0.007 eV (0.4%), a wider cell (where the site was the same) by 0.01 eV (0.6%), and more held layers by 0.05 eV (2.7%), where the percentages are of those energies' mean size. The clean slab has no moment in rev-vdW-DF2, but r²SCAN+rVV10 has a magnetic state that is 1 meV an atom lower, which isn't used.", "method": "Plane-wave PAW DFT in our DFT code. rev-vdW-DF2 made the structures and vibrations, from starts that learned potentials proposed, and r²SCAN+rVV10, optB88-vdW and RPBE are single points on those structures. optB88-vdW is close kin to rev-vdW-DF2, so their agreement shows little, and RPBE has no dispersion, so it binds large fragments too weakly. A star marks what is adsorbed. Each fragment is alone in its cell on a clean face, where a film that grows is crowded and rough. Energies are electronic, with no zero-point energy unless they say so. The slab is Al56Ru56, with its lowest 56 atoms held, in a cell of 1.77 nm² by 25 Å, with a dipole correction. Its k-mesh is 2×2 shifted for structures and 3×3 shifted for energies, which are extrapolated from a Gaussian smearing of 0.2 eV. Each energy had a search for lower electronic states. rev-vdW-DF2's also tested for a magnet, and the other methods have spin only where it found one. Wavenumbers are with the slab held still, so by the reduced mass the stretch of a bond to one of its atoms is too low, by up to about half where that atom is much the lighter. Reactants and products are each at their lowest found, and apart, from runs that aren't among those timed here. Atoms count as bonded within 1.22 times the sum of their covalent radii plus 0.1 Å, and hollows of different stacking aren't told apart.", "search": "The learned potential PET-MAD began 32 scans, and refined the lowest, which it also tried at 24 other places. Another learned potential climbed from 32 copies of the lowest tops. A second search began from a low pose of Al(N(CH3)2)(EtCp)* that DFT had relaxed. DFT tried 4 of the lowest paths, and a lower one may exist. Moves between sites and conformers are taken to be faster than the step. One calculator jumped between all these structures, which is the likely cause of any warning on its trajectory's energy.", "known_errors": ["Against 15 barriers of small molecules on Ru, Rh, Ir and NiAl, derived from measurements (three are those of functionals that match molecular beams, one of them RPBE), the mean absolute error was 0.41 eV (46% of the mean size) in rev-vdW-DF2, 0.50 (55%) in r²SCAN+rVV10, 0.35 (39%) in optB88-vdW and 0.16 (18%) in RPBE. On average rev-vdW-DF2 put the 7 from the gas 0.56 eV (77%) too low, the 5 splittings on the surface 0.29 eV (31%) too low and the 3 recombinations 0.28 eV (22%) too high. In rev-vdW-DF2, 29 differences between them of over 0.2 eV (0.87 on average) were 58% off, and 86% had the right sign. So rev-vdW-DF2 missed our pass mark (0.2 eV and 25%, with differences under 50% off and 85% right in sign). RPBE met it. Trends between faces are barely tested. No measured case had a halogen, a precursor or a large ligand, or was on Mo or a silicide.", "In all 26 whole reactions that were checked against tabulated enthalpies (of metal halides, carbonyls and RuO₄), all four methods put the way from the gaseous precursor to the film too far uphill, by a mean 1.6 to 1.9 eV a molecule (47% to 57% of the mean size). Their spread doesn't show this error, and how it's shared among the steps is unknown.", "A random 162 steps were searched again on PET-MAD alone, about three times as hard and from another seed. In rev-vdW-DF2 its top was over 0.1 eV lower (about 14% of a typical barrier) in 24, and that much higher in 11. Only 10 of the lower ones were converged saddles that lead to the products, and those were at most 0.5 eV lower.", "As a test of the program alone, VASP made r²SCAN+rVV10 single points on the same structures for 1099 steps of smaller fragments without spin. Its barriers differed from our DFT code's by a mean 0.004 eV (0.6% of their mean size), and by at most 0.03."], "outcome": "On the lowest proposed path DFT found no saddle, and its start relaxed straight to the products. The top is no stationary point: DFT relaxed it with its reacting coordinates held where PET-MAD's path was highest, and with springs on any other bond within the adsorbate that was about to part.", "top_above_the_reactants_eV": {"rev-vdW-DF2": 0.29, "r²SCAN+rVV10": 0.16, "optB88-vdW": 0.29, "RPBE": -0.14, "range": "0.43 eV, 195% of their mean size (0.13 eV without RPBE)"}, "reaction_energy_eV": {"rev-vdW-DF2": -0.2, "r²SCAN+rVV10": -0.34, "optB88-vdW": -0.15, "RPBE": -0.81, "range": "0.66 eV, 176% of their mean size (0.19 eV without RPBE)", "signs": "agree"}, "rates": {"about": "By transition-state theory, at kT/h over the highest in free energy of the top and the two sides, with no tunnelling, diffusion or count of equivalent paths. Where two fragments meet, a constant is per site, and is to be multiplied by both coverages. The adsorbate's atoms vibrate harmonically on a rigid slab, with imaginary modes and those under 50 cm⁻¹ raised to that, which understates the entropy of what is loosely bound.", "°C": [200, 300, 400], "forward": {"rev-vdW-DF2_zero_point_change_to_the_top_eV": -0.05, "rev-vdW-DF2_prefactor_over_the_top_at_300_°C_per_s": "1.4e+14", "log10_rate_constant_per_s": {"rev-vdW-DF2": [11.5, 12.0, 12.4], "r²SCAN+rVV10": [12.9, 13.1, 13.1], "optB88-vdW": [11.5, 12.0, 12.4], "RPBE": [13.0, 13.1, 13.1], "range": [1.5, 1.1, 0.7], "range_without_RPBE": [1.4, 1.1, 0.7]}}, "backward": {"rev-vdW-DF2_zero_point_change_to_the_top_eV": -0.03, "rev-vdW-DF2_prefactor_over_the_top_at_300_°C_per_s": "1.8e+12", "log10_rate_constant_per_s": {"rev-vdW-DF2": [7.3, 8.2, 8.8], "r²SCAN+rVV10": [7.2, 8.0, 8.5], "optB88-vdW": [7.8, 8.6, 9.2], "RPBE": [2.3, 3.9, 5.0], "range": [5.5, 4.7, 4.2], "range_without_RPBE": [0.6, 0.6, 0.7]}}}, "in_rev-vdW-DF2": {"apart": {"Al(N(CH3)2)(EtCp)*": "Al to 1 Al and 2 Ru; C to 1 Ru (×4); N to 1 Ru", "Al(N(CH3)2)*": "Al to 2 Al and 2 Ru", "(EtCp)*": "C to 1 Ru (×3); C to 1 Al and 1 Ru (×2)"}, "along_the_path": {"top": {"eV_against_the_top_on_the_structures_mesh": 0.0, "parting_Al1–C16_Å": 2.81, "bonded": "Al to 2 Al and 2 Ru; H to 1 Ru; C to 1 Al (×2); C to 1 Al and 1 Ru; C to 1 Ru (×2)"}, "after": {"eV_against_the_top_on_the_structures_mesh": -0.03, "parting_Al1–C16_Å": 3.01, "bonded": "Al to 2 Al and 2 Ru; H to 1 Ru; C to 1 Al; C to 1 Al and 1 Ru (×2); C to 1 Ru (×2)"}}, "at_the_top": {"bonds_to_the_slab_Å": {"Al1–Ru(s)": [2.42, 2.45], "Al1–Al(s)": [2.79, 2.98], "H7–Ru(s)": [1.99], "C9–Al(s)": [2.44], "C10–Al(s)": [2.46], "C12–Ru(s)": [2.29], "C12–Al(s)": [2.54], "C14–Ru(s)": [2.18], "C16–Ru(s)": [2.34]}, "own_bonds_Å": {"C2–C6": 1.53, "C6–H7": 1.15, "C6–C9": 1.5, "C9–C10": 1.4, "C10–C12": 1.48, "C12–C14": 1.45, "C9–C16": 1.48, "C14–C16": 1.49, "Al1–N22": 1.8, "C18–N22": 1.46, "N22–C23": 1.45}, "bader_charge_e": 0.33, "bader_charges_e": {"Al1": 1.81, "C2": 0.03, "C6": 0.02, "C9": -0.14, "C10": -0.24, "C12": -0.24, "C14": -0.11, "C16": -0.18, "C18": 0.35, "N22": -1.42, "C23": 0.35}, "work_function_eV": {"clean": 4.91, "with_it": 4.22}, "d_band_centre_of_the_bonded_atoms_when_clean_eV": -0.83, "largest_move_of_a_slab_atom_Å": 0.3, "wavenumbers_cm-1": "43 46 65 78 83 103 135 139 151 159 172 179 204 225 237 253 261 286 324 365 384 431 553 568 599 641 701 744 781 783 825 875 916 934 951 969 980 1008 1024 1034 1055 1076 1121 1129 1155 1170 1243 1256 1258 1276 1281 1315 1353 1374 1397 1418 1420 1421 1428 1441 1446 1449 1467 2313 2851 2861 2871 2887 2897 2936 2971 2977 2981 3001 3003 3019 3039 3064", "structure_Å": "Al1 0.00 0.00 1.93; C2 2.73 -2.02 3.86; H3 2.67 -3.10 4.04; H4 3.16 -1.54 4.75; H5 1.71 -1.64 3.73; C6 3.61 -1.74 2.64; H7 3.09 -2.34 1.79; H8 4.61 -2.18 2.77; C9 3.76 -0.29 2.30; C10 5.00 0.31 2.06; H11 5.97 -0.20 2.23; C12 4.83 1.79 2.00; H13 5.58 2.44 2.45; C14 3.41 2.03 2.14; H15 3.02 2.92 2.65; C16 2.69 0.73 2.28; H17 1.99 0.66 3.11; C18 -1.18 -0.98 4.31; H19 -2.13 -0.55 4.70; H20 -1.44 -1.76 3.59; H21 -0.66 -1.45 5.17; N22 -0.35 0.05 3.69; C23 -0.03 1.13 4.60; H24 0.59 0.79 5.45; H25 0.51 1.94 4.08; H26 -0.95 1.59 5.02; Al(s) -0.98 1.72 -0.03; Al(s) 1.39 -1.71 -0.07; Ru(s) -1.08 -0.91 -0.03; Ru(s) 1.55 0.87 0.24; Ru(s) 3.86 -2.66 -0.01; Al(s) 3.93 -0.05 -0.12; Al(s) 6.32 1.78 -0.06; Ru(s) 3.88 2.63 0.10"}}, "notes": ["Whatever has over nine atoms other than H is in a wider cell than the rest. Each energy is taken against its own cell's clean slab.", "Another path has a saddle in rev-vdW-DF2, at +0.12 eV from this top.", "In RPBE the top lies below the reactants or the products, so the barrier is only the rise to the higher of those."], "doubts": ["Some of these results are doubtful; see the notes after them."], "notes_on_the_results": {"doubts": ["Al(N(CH3)2)(EtCp)* has a ring that lies on the slab, and holds its Al by only one carbon, so it's well on the way to splitting."]}, "run_times": ["a search for a fragment's poses with the learned potential PET-MAD (138 atoms): 1,245 s on 16 vCPUs (AMD EPYC).", "a search for a step's saddles with the learned potential PET-MAD, 2 runs (138 atoms): 1,475 to 1,514 s each on 16 vCPUs (AMD EPYC).", "rev-vdW-DF2 search for a saddle and its ends in our DFT code, with the learned potential PET-MAD choosing the steps, 3 runs (138 atoms): 731 to 3,725 s each on 16 vCPUs (AMD EPYC, Intel Xeon).", "rev-vdW-DF2 relaxation of a slab in our DFT code (112 atoms): 59 s on 16 vCPUs (Intel Xeon).", "rev-vdW-DF2 single point on a slab in our DFT code, with a search for lower electronic states, 3 runs (112 to 138 atoms): 43 to 1,091 s each on 16 vCPUs (AMD EPYC, Intel Xeon).", "r²SCAN+rVV10 single point on a slab in our DFT code, with a search for lower electronic states, 2 runs (112 to 138 atoms): 177 to 330 s each on 16 vCPUs (AMD EPYC, Intel Xeon).", "optB88-vdW single point on a slab in our DFT code, with a search for lower electronic states, 2 runs (112 to 138 atoms): 91 to 302 s each on 16 vCPUs (AMD EPYC, Intel Xeon).", "RPBE single point on a slab in our DFT code, with a search for lower electronic states, 2 runs (112 to 138 atoms): 69 to 140 s each on 16 vCPUs (AMD EPYC, Intel Xeon).", "searches for saddles and their ends with a learned potential, and not DFT (138 atoms): 33 s on one shared H100.", "rev-vdW-DF2 force constants of an adsorbate by finite differences in our DFT code, 5 runs (138 atoms): 891 to 2,241 s each on 16 vCPUs (AMD EPYC, Intel Xeon)."]}